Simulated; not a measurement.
{"material": "A free film of polar orthorhombic (Pca2₁) HfO2 with (011) faces, 8 layers of cations thick, at its crystal's own lattice, with 2 × (F⁻ added on the polarisation's positive face and O replaced by F on its negative one) in the cell", "series": ["A free film of polar orthorhombic (Pca2₁) HfO2 with (011) faces, 8 layers of cations thick, at its crystal's own lattice. What changes is what cancels the polarisation's bound charge.", "A free film of polar orthorhombic (Pca2₁) HfO2 with (011) faces, 8 layers of cations thick, at its crystal's own lattice, with n × (F⁻ added on the polarisation's positive face and O replaced by F on its negative one) in the cell. What changes is the number n.", "A free film of a compound in the phase polar orthorhombic (Pca2₁) with (011) faces, 8 layers of cations thick, at its crystal's own lattice, with 2 × (F⁻ added on the polarisation's positive face and O replaced by F on its negative one) in the cell. What changes is the compound."], "method": "Plane-wave PAW DFT in VASP 6.6.1, with static nuclei and a 600 eV cutoff, on a neutral periodic film of Hf16O30F4 with 14 Å of vacuum and a dipole correction. It was cut from the crystal's r²SCAN+rVV10 structure (indexed on a cell of 5.225, 5.015 and 5.038 Å at 90.0°, 90.0° and 90.0°), with a face of 5.225 × 7.108 Å at 90.0°. Energies are on a 2×1 k-mesh that is shifted off Γ. Levels are on a 2×2 one with Γ, which can miss a band's edge, and so are HSE06's energies, as differences from r²SCAN+rVV10's. One-shot HSE06 is HSE06's energy and levels on r²SCAN+rVV10's orbitals, without self-consistency. There is no vibrational energy, substrate or electrode. The learned potential PET-MAD, with an electrostatic term of ours, relaxed 877 arrangements of a face on 1 cut of the crystal, with the inside held, and then 40 whole films. It also relaxed 2 starts made from the forms that like films take at another thickness or strain, in a smaller cell or in a like compound. This film comes from such a start. With steps from PET-MAD, r²SCAN+rVV10 relaxed 6 structures, and this is the lowest that keeps the phase. The others ended +0.09, +0.21, +0.29, -0.32 and -0.79 eV from it. No larger cell was searched, and no other phase unless this film or a like one fell into it. Every atom was free, with no symmetry. The other functionals' values are single points on that structure and on its crystal's. By our own marks, a film keeps its phase if at most a twentieth of its middle layers' bonds break, as few are new, and as vectors they lie within 0.35 Å of the crystal's on average. A bond that moves by over 1.2 Å counts as broken.", "known_errors": ["We have no measured energy for this sort of ending.", "The crystals' ionisation energies in HSE06, one-shot or self-consistent, against 9 from photoemission on oxides and GaN: 7% off on average (our mark is 10%), and 3 are too large in size; the changes between them are 71% off (mark 50%), and 24 of 27 go the right way. This missed our marks.", "A search with twice the effort, from another seed, found a lower form, by over 0.02 J/m², in 3 of 34 films with an ending or moved ions that keep their phase. The largest gain was 0.09 J/m², or 8% of their mean surface energy.", "The records give the forms so found, but a film with no such start may have missed as much.", "In PBEsol, Quantum ESPRESSO's energies for each area differ from VASP's by 1.1% on average, in 82 of our bare films.", "On average over the 348 of our bare HfO2 films that had both, one-shot HSE06 differs from self-consistent HSE06 by 0.3% in the energy for each area, +0.05 eV (+0.6%) in the ionisation energy and +0.13 eV (+2.5%) in the gap.", "Another code, our DFT code, with its own PAW files, puts the polar, antipolar and tetragonal crystals' r²SCAN+rVV10 energies over the monoclinic's within 2.1 meV per cation of VASP's, and within 3.5%."], "doubts": ["Some of these results are doubtful; see the notes after them."], "thickness_at_the_crystal's_density_nm": 1.42, "r²SCAN+rVV10_phase": "Of the 81 bonds that its middle has as cut, it has broken 1, and it has made 1 new. As vectors they lie 0.25 Å from the crystal's. The coordination there is 6.7. So it keeps its phase. It is only metastable, as another film that was found lies 0.79 eV a cell (50 meV per cation) lower in r²SCAN+rVV10, at the same lattice. Of the 81 bonds that that one's middle has as cut, it has broken 13, and it has made 3 new. As vectors they lie 0.55 Å from the crystal's. The coordination there is 6.3. So it has left its phase, as it was cut. Of the compound's crystals that we calculated, each turned and strained to fit, the nearest to its middle is monoclinic (P2₁/c), with the atoms a root-mean-square 0.25 Å off, and the next is tetragonal (P4₂/nmc), at 0.36 Å. That is no close fit.", "energies": {"about": "The film's energy over that of its crystal and the gases, for the area of its two faces, so it's their mean. The cell takes up 4 HF and gives off 2 H2O, as free molecules at 0 K.", "excess_energy_J_per_m2": {"r²SCAN+rVV10": 0.911, "r²SCAN": 0.717, "PBEsol": 0.708, "LDA": 0.784, "one-shot HSE06": 0.707, "HSE06": 0.703, "spread_as_percent_of_the_main_value": 23}, "the_compound's_usual_phase": "monoclinic (P2₁/c)", "the_film's_energy_over_that_phase's_crystal_and_the_gases_meV_per_cation": {"r²SCAN+rVV10": 308.9, "r²SCAN": 269.3, "PBEsol": 265.2, "LDA": 275.8, "one-shot HSE06": 276.6, "HSE06": 276.3}, "its_own_crystal's_part_of_that_meV_per_cation": {"r²SCAN+rVV10": 44.8, "r²SCAN": 61.7, "PBEsol": 60.0, "LDA": 48.6, "one-shot HSE06": 71.9, "HSE06": 72.4}, "energy_of_the_change_from_the_bare_film_eV": {"for": "each pair of charges", "r²SCAN+rVV10": -2.885, "r²SCAN": -2.715, "PBEsol": -2.422, "LDA": -2.771, "one-shot HSE06": -2.374, "HSE06": -2.364, "methods_agree_on_the_sign": "yes"}}, "r²SCAN+rVV10_stress": {"about": "The film's stress beyond its crystal's, as the mean of its two faces. It's positive where a face would shrink, and x is along the cell's first axis.", "excess_stress_N_per_m": {"xx": -1.5, "yy": 5.26, "xy": -0.18}}, "r²SCAN+rVV10_polarisation": {"the_crystal's_bound_charge_by_formal_charges": "0.91 e on each face of the cell (39 μC/cm²), positive on the bottom", "opposite_charge_of_the_moved_ions_e": 2}, "levels_eV": {"the_top's_vacuum_over_the_bottom's": {"r²SCAN+rVV10": -0.4, "r²SCAN": -0.4, "PBEsol": -0.36, "LDA": -0.36, "HSE06": -0.46}, "about_the_edges": "Against the vacuum beside each face. The film's own edges are its last filled and first empty levels, wherever in the film they lie. The crystal's edges are those of the bulk, placed by the mean potential at the middle layers' cations, so they leave out surface states and confinement.", "the_film's_own_edges": {"r²SCAN+rVV10": {"top": {"ionisation_energy": 6.03, "electron_affinity": 1.92}, "bottom": {"ionisation_energy": 6.43, "electron_affinity": 2.33}, "gap": 4.1}, "one-shot HSE06": {"top": {"ionisation_energy": 6.74, "electron_affinity": 1.45}, "bottom": {"ionisation_energy": 7.14, "electron_affinity": 1.85}, "gap": 5.29}, "HSE06": {"top": {"ionisation_energy": 6.62, "electron_affinity": 1.53}, "bottom": {"ionisation_energy": 7.07, "electron_affinity": 1.99}, "gap": 5.08}}, "the_crystal's_edges": {"r²SCAN+rVV10": {"top": {"ionisation_energy": 6.27, "electron_affinity": 1.26}, "bottom": {"ionisation_energy": 6.67, "electron_affinity": 1.67}, "gap": 5.01}, "one-shot HSE06": {"top": {"ionisation_energy": 7.03, "electron_affinity": 0.75}, "bottom": {"ionisation_energy": 7.43, "electron_affinity": 1.16}, "gap": 6.27}, "HSE06": {"top": {"ionisation_energy": 6.93, "electron_affinity": 0.76}, "bottom": {"ionisation_energy": 7.39, "electron_affinity": 1.21}, "gap": 6.18}}, "change_in_the_crystal's_ionisation_energy_from_the_bare_film_as_the_faces'_mean": {"r²SCAN+rVV10": 0.12, "one-shot HSE06": 0.12, "HSE06": 0.11, "methods_agree_on_the_sign": "yes"}}, "r²SCAN+rVV10_structure": {"about": "Coordinations are Hoppe's effective ones, with their weighted bond lengths. An anion's charge is Bader's, with its hydrogens'. A face's anions are those down to 1.2 Å under its outer layer of cations.", "space_group_within_0.05_A": "P1", "its_cut_leaves_two_like_faces": false, "the_crystal": {"coordination": 6.8, "bond_A": 2.131, "bader_charge_e": 2.66, "anions": ["4 O on 3 cations at 2.10 Å, -1.32 e", "4 O on 4 cations at 2.17 Å, -1.34 e"]}, "layers_of_cations_from_the_top": {"coordination": [5.3, 6.8, 6.5, 6.6, 6.9, 6.9, 6.8, 5.7], "bond_A": [2.072, 2.129, 2.124, 2.126, 2.148, 2.138, 2.138, 2.077], "bader_charge_e": [2.61, 2.68, 2.66, 2.66, 2.66, 2.66, 2.67, 2.64]}, "spacings_between_them_A": [1.551, 1.949, 1.811, 1.719, 1.697, 1.792, 1.534], "their_changes_from_the_crystal's_percent": [-12.7, 9.7, 1.9, -3.2, -4.5, 0.8, -13.7], "each_face's_anions_and_any_foreign_ones_inside": {"top": ["1 F on 2 cations at 2.18 Å, -0.78 e", "1 O on 2 cations at 2.01 Å, -1.27 e", "3 O on 3 cations at 2.11 Å, -1.30 e"], "bottom": ["2 F on 2 cations at 2.19 Å, -0.78 e", "3 O on 3 cations at 2.11 Å, -1.29 e"], "inside": ["1 F on 3 cations at 2.28 Å, -0.81 e"]}, "cell_A": [[5.225, 0.0, 0.0], [0.0, 7.108, 0.0], [0.0, 0.0, 27.8]], "fractional_positions": {"O": "0.4506 0.9798 0.7486; 0.2833 0.5048 0.7322; 0.7501 0.4610 0.7227; 0.1364 0.2111 0.6843; 0.2479 0.7599 0.6674; 0.6479 0.1442 0.6631; 0.7461 0.7142 0.6545; 0.3755 0.4611 0.6244; 0.2611 0.0100 0.6023; 0.7626 0.9670 0.5894; 0.1206 0.7112 0.5612; 0.6261 0.6191 0.5402; 0.2385 0.2680 0.5399; 0.7421 0.2277 0.5284; 0.3981 0.9566 0.5036; 0.8931 0.8516 0.4775; 0.2547 0.5168 0.4749; 0.7597 0.4670 0.4617; 0.0958 0.1795 0.4490; 0.6071 0.0735 0.4179; 0.2589 0.7656 0.4125; 0.7457 0.7130 0.3987; 0.3966 0.3867 0.3927; 0.8977 0.3099 0.3576; 0.2396 0.0138 0.3481; 0.1168 0.6256 0.3362; 0.7499 0.9630 0.3338; 0.5978 0.5244 0.3088; 0.2442 0.2612 0.2824; 0.7736 0.2131 0.2676", "F": "0.8975 0.8705 0.7262; 0.8797 0.3903 0.6063; 0.3761 0.8622 0.2724; 0.9358 0.7370 0.2514", "Hf": "0.4712 0.2363 0.7206; 0.5322 0.7254 0.7185; 0.0408 0.4979 0.6737; 0.9713 0.9725 0.6538; 0.4628 0.7383 0.5962; 0.5211 0.2259 0.5911; 0.0382 0.0001 0.5314; 0.9726 0.4826 0.5256; 0.4658 0.2463 0.4674; 0.5367 0.7313 0.4660; 0.0421 0.4969 0.4066; 0.9643 0.9770 0.4046; 0.4685 0.7503 0.3458; 0.5274 0.2324 0.3365; 0.9545 0.4631 0.2871; 0.0308 0.0120 0.2848"}}, "notes_on_the_results": {"doubts": ["By formal charges, the crystal's polarisation and any moved ions leave over 11 μC/cm² on each face. So its energy and stress include those of the field and the changed polarisation throughout it, and aren't its faces' own.", "Any faces with which it leaves its phase are passed over, so its faces needn't be those that it has at other thicknesses.", "The bare film that its change counts from is only metastable, 0.36 J/m² over one that has left the phase, in r²SCAN+rVV10.", "It seems to have split into two opposed polar domains, so no shift is given.", "No barrier towards the lower film was calculated, so this one may only rest on a shoulder on the way there."]}, "run_times": ["a crystal's r²SCAN+rVV10 relaxation in VASP, with steps from PET-MAD, 6 runs (12 atoms): 264 to 519 s each on 8 vCPUs (AMD EPYC).", "a search of the faces with the learned potential PET-MAD, 5 runs (48 to 50 atoms): 271 to 435 s each on 16 vCPUs (AMD EPYC, Intel Xeon).", "a film's r²SCAN+rVV10 relaxation in VASP, with steps from PET-MAD, 13 runs (48 to 50 atoms): 427 to 2,194 s each on 16 vCPUs (AMD EPYC, Intel Xeon).", "relaxations with the learned potential PET-MAD, 3 runs (48 to 50 atoms): 51 to 75 s each on 8 vCPUs (AMD EPYC).", "a film's single points in VASP, in r²SCAN+rVV10, r²SCAN, PBEsol and the LDA, with Bader's charges by critic2, 2 runs (48 to 50 atoms): 594 to 600 s each on 16 vCPUs (Intel Xeon).", "a film's one-shot HSE06 single point in VASP, after one in r²SCAN+rVV10, 2 runs (48 to 50 atoms): 608 to 728 s each on 16 vCPUs (AMD EPYC, Intel Xeon).", "a film's HSE06 single point in VASP, after one in r²SCAN+rVV10, 2 runs (48 to 50 atoms): 2,487 to 4,595 s each on 32 vCPUs (AMD EPYC, Intel Xeon).", "a crystal's single points in VASP, in r²SCAN+rVV10, r²SCAN, PBEsol and the LDA, with Bader's charges by critic2, 2 runs (12 atoms): 138 to 257 s each on 8 vCPUs (AMD EPYC, Intel Xeon).", "a crystal's one-shot HSE06 single point in VASP, after one in r²SCAN+rVV10, 3 runs (12 atoms): 124 to 135 s each on 8 vCPUs (AMD EPYC, Intel Xeon).", "a crystal's HSE06 single point in VASP, after one in r²SCAN+rVV10, 3 runs (12 atoms): 583 to 711 s each on 32 vCPUs (AMD EPYC).", "a crystal's r²SCAN+rVV10 relaxation in VASP, with steps from PET-MAD, 3 runs (12 to 24 atoms): 415 to 482 s each on 16 vCPUs (AMD EPYC).", "a crystal's single points in VASP, in r²SCAN+rVV10, r²SCAN, PBEsol and the LDA, with Bader's charges by critic2 (12 atoms): 176 s on 16 vCPUs (AMD EPYC).", "a molecule's r²SCAN+rVV10 relaxation in VASP, and its single points in the other functionals, 2 runs (2 to 3 atoms): 457 to 496 s each on 16 vCPUs (AMD EPYC)."]}